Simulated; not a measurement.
{"formula": "Mg2Ir2Ge", "space_group": "Immm", "property": "relaxed structure and formation energy", "method": {"name": "r²SCAN", "program": "our DFT code", "known_error": "On alloys and other crystals with few anions or none in our tests, it missed measured formation enthalpies by 0.05 eV per atom and volumes by 1.5% on average. Its competing phases and elements may have used one too. Put on one zero, their energies agreed within 0.13 meV per atom in nine of ten, but about one magnetic run in fifty ended in another state."}, "notes": ["A learned potential took the relaxation's first steps, and DFT finished it. No distortion of lower symmetry was looked for, except any that an order of spins or orbitals brings, so the crystal may be unstable against one.", "The values with spin–orbit coupling rest on a further run, with no atom moved. All the others leave it out. In our tests on six compounds, our DFT code and VASP differed by 0.01 eV per atom on average in the coupling's effect on the formation energy.", "The hull is built from a list of measured and predicted phases of these elements, in the same method. Most of those were relaxed by a learned potential and then loosely by DFT, which in a few left the potential's cell as it was.", "In our tests the cohesive energies of 22 transition metals missed by 0.4 eV per atom on average, and a compound carries its elements' errors in proportion.", "The states at the Fermi level are averaged over about 0.1 eV.", "The formation energy is relative to hcp Mg, fcc Ir and diamond Ge.", "Our list of phases has no other structure of this formula, so none was compared."], "values": {"formation_energy_eV_per_atom": -0.47, "energy_above_hull_meV_per_atom": 9, "cohesive_energy_eV_per_atom": 4.78, "band_gap_eV": 0.0, "states_at_fermi_level_per_eV_per_atom": 0.38, "unenhanced_sommerfeld_coefficient_mJ_per_K2_per_mol_of_atoms": 0.9, "density_g_per_cm3": 9.86, "volume_Å3_per_atom": 17.04, "magnetic_order": "none", "formation_energy_with_spin_orbit_eV_per_atom": -0.454, "band_gap_with_spin_orbit_eV": 0.0, "states_at_fermi_level_with_spin_orbit_per_eV_per_atom": 0.41, "dimensions_of_bonding": 3, "is_polar": false, "nearest_neighbours_Å": {"Ir–Ge": 2.43, "Mg–Ir": 2.81}, "neighbours": {"Mg": "6 Ir (4 at 2.81 and 2 at 2.82 Å), 4 Ge (2 at 3.08 and 2 at 3.19 Å) and 5 Mg (1 at 3.20 and 4 at 3.46 Å)", "Ir": "2 Ge at 2.43 Å, 2 Ir at 2.57 and 2.95 Å and 6 Mg (4 at 2.81 and 2 at 2.82 Å)", "Ge": "4 Ir at 2.43 Å and 8 Mg (4 at 3.08 and 4 at 3.19 Å)"}, "shortest_distances_of_other_pairs_Å": {"Ge–Ge": 3.85}, "lowest_mixture_of_other_formulas": [{"formula": "MgIrGe", "space_group": "Pnma", "share_of_atoms": 0.6, "formation_energy_eV_per_atom": -0.531, "structure_is_from": "OQMD"}, {"formula": "MgIr", "space_group": "Cmce", "share_of_atoms": 0.4, "formation_energy_eV_per_atom": -0.401, "structure_is_from": "the Materials Project"}], "energy_above_that_mixture_meV_per_atom": 9}, "structure": {"cell": {"a": 3.852, "b": 5.524, "c": 8.007}, "sites": [["Mg", "4i", 0, 0, 0.3004], ["Ir", "4g", 0, 0.2669, 0], ["Ge", "2b", 0, 0.5, 0.5]], "relaxed_in": "r²SCAN", "before_relaxation": {"source": "a calculated one from the Open Quantum Materials Database", "space_group": "Immm", "cell": {"a": 3.894, "b": 5.569, "c": 8.008}, "sites": [["Mg", "4i", 0, 0, 0.3011], ["Ir", "4g", 0, 0.2668, 0], ["Ge", "2b", 0, 0.5, 0.5]]}}, "notes_on_the_results": {"notes": ["The relaxed crystal is itself among the listed phases, one from OQMD.", "No lower state came from starting with parallel spins."]}, "run_times": {"relaxation_and_ground_state": ["The learned potential PET-MAD, first guess at the structure, which DFT may not use (5 atoms): 11 s on 4 vCPUs (Intel Xeon).", "Our DFT code, r²SCAN single point, 5 runs (5 atoms): from 6 s (576 k-points, light settings) to 12 s (1,215 k-points) on 4 vCPUs (AMD EPYC), summing to 45 s.", "Our DFT code, r²SCAN relaxation (5 atoms, 576 k-points, 5 steps): 14 s on 4 vCPUs (AMD EPYC).", "Our DFT code, r²SCAN relaxation (5 atoms, 1,215 k-points, 4 steps): 11 s on 16 vCPUs (AMD EPYC).", "Our DFT code, r²SCAN single point with band energies (5 atoms, 576 k-points, bands at 372 k-points): 17 s on 4 vCPUs (AMD EPYC).", "Our DFT code, r²SCAN single point with density of states (5 atoms, 288 k-points, 2,304-point k-mesh for the density of states): 14 s on 4 vCPUs (AMD EPYC).", "Our DFT code, r²SCAN+SOC single point with density of states (5 atoms, 288 k-points, 2,304-point k-mesh for the density of states): 17 s on 16 vCPUs (AMD EPYC).", "Together these used 14 vCPU-minutes."]}}